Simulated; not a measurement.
{"formula": "GaN", "space_group": "P6_3mc", "property": "the elastic constants, and the bulk, shear and Young's moduli", "method": {"name": "small strains, starting from the crystal as relaxed in revTPSS", "program": "VASP 6.6.1", "run_in": "revTPSS", "as_run": ["VASP strained the relaxed crystal, in revTPSS."], "in_general": "The cell is strained slightly along each independent direction, its atoms are relaxed, and the elastic constants are read from the stresses, in the ground state's own method and magnetic order. The moduli are Hill's means for a dense polycrystal at 0 K. They say how a perfect crystal gives at first, and nothing of when it yields or breaks. Our DFT code, VASP or ABINIT gives the forces and stresses, and our own scripts fit the constants to them. Outside our DFT code they also relax the atoms, and they correct VASP's stress for its cutoff."}, "notes": ["VASP strained the relaxed crystal, in revTPSS."], "values": {"bulk_modulus_in_GPa": 183, "shear_modulus_in_GPa": 98, "Young's_modulus_in_GPa": 250}, "structure": {"cell": {"a": 3.205, "c": 5.216}, "sites": [["Ga", "2b", "1/3", "2/3", 0], ["N", "2b", "1/3", "2/3", 0.3768]], "relaxed_in": "revTPSS", "starting_structure": "a calculated one from the Materials Project"}, "notes_on_the_results": {"notes": ["Elastic constants in GPa (atoms relaxed under strains of about 1%, x along a and y in the plane of a and b): C₁₁ = 326, C₁₂ = 127, C₁₃ = 94.3, C₃₃ = 361, C₄₄ = 83.8.", "A polycrystal, by Hill's mean: bulk modulus 183 GPa, shear modulus 98.4 GPa, Young's modulus 250 GPa, Poisson's ratio 0.27."]}, "run_times": {"this_calculation": ["The learned potential PET-OMat, finite-difference Hessian to precondition DFT's relaxation, 4 runs (4 atoms): 9 to 10 s each on 4 vCPUs (AMD EPYC), summing to 37 s.", "VASP, revTPSS relaxation in a fixed cell for the elastic constants, 2 runs (4 atoms, 486 k-points): 65 s (3 steps) and 71 s (2 steps) on 4 vCPUs (AMD EPYC).", "VASP, revTPSS relaxation in a fixed cell for the elastic constants, 2 runs (4 atoms, 486 k-points, 3 steps): 77 to 95 s each on 16 vCPUs (AMD EPYC).", "Together these used 57 vCPU-minutes."]}}